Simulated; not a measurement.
{"formula": "CuTaO3", "space_group": "C2/m", "property": "electric field gradients and quadrupole couplings", "method": {"name": "r²SCAN", "program": "dft", "known_error": "In our tests on 74 crystals, 83 quadrupole couplings of various elements lay typically 10% from the measured ones, and within 25% four times in five, though small ones can be far off."}, "notes": ["The gradients are for atoms at rest. Vzz is the tensor's principal value of largest size. A coupling is the size of eQVzz/h, for the isotope's tabulated quadrupole moment Q (Stone, IAEA, INDC(NDS)-0833, 2021). A site's number counts its element's sites in the structure's order.", "Spin–orbit coupling is left out, which can move the gradients at and beside Ta. In our tests it moved some heavy elements' by next to nothing, and Bi's in Bi₂Se₃ by over half.", "The remaining notes are on the crystal's structure and ground state.", "r²SCAN binds monovalent Cu in oxides too weakly against divalent Cu and the metal, by about 0.1 eV for each Cu atom in our test against measurement. So it makes Cu₂O unstable against CuO and Cu, though the real one is stable.", "r²SCAN puts Cu's and Ag's filled d levels too high, so such a compound's gap is typically 0.8 to 1.5 eV too narrow, and can close."], "caution": "Some of these results are doubtful; see the notes after them.", "values": {"sites": {"Cu1": {"Vzz_1e21_V_per_m2": -6.72, "asymmetry": 0.16, "Vzz_axis": "towards a neighbouring O", "isotope": "63Cu", "quadrupole_coupling_size_MHz": 35.7, "highest_NQR_line_MHz": 17.9}, "Cu2": {"Vzz_1e21_V_per_m2": -8.7, "asymmetry": 0.05, "Vzz_axis": "towards a neighbouring O", "isotope": "63Cu", "quadrupole_coupling_size_MHz": 46.3, "highest_NQR_line_MHz": 23.2}, "Ta1": {"Vzz_1e21_V_per_m2": -4.39, "asymmetry": 0.95, "isotope": "181Ta", "quadrupole_coupling_size_MHz": 337, "highest_NQR_line_MHz": 65.2}, "Ta2": {"Vzz_1e21_V_per_m2": 4.46, "asymmetry": 0.45, "isotope": "181Ta", "quadrupole_coupling_size_MHz": 342, "highest_NQR_line_MHz": 71.7}, "O1": {"Vzz_1e21_V_per_m2": 2.57, "asymmetry": 0.58, "isotope": "17O", "quadrupole_coupling_size_MHz": 1.59, "highest_NQR_line_MHz": 0.451}, "O2": {"Vzz_1e21_V_per_m2": 3.37, "asymmetry": 0.82, "isotope": "17O", "quadrupole_coupling_size_MHz": 2.08, "highest_NQR_line_MHz": 0.567}, "O3": {"Vzz_1e21_V_per_m2": 3.49, "asymmetry": 0.82, "isotope": "17O", "quadrupole_coupling_size_MHz": 2.16, "highest_NQR_line_MHz": 0.588}, "O4": {"Vzz_1e21_V_per_m2": 2.22, "asymmetry": 0.04, "isotope": "17O", "quadrupole_coupling_size_MHz": 1.38, "highest_NQR_line_MHz": 0.413}}}, "structure": {"cell": {"a": 9.523, "b": 8.534, "c": 6.762, "beta": 90.21}, "sites": [["Cu", "4g", 0, 0.1542, 0], ["Cu", "4i", 0.2187, 0, 0.2034], ["Ta", "4h", 0, 0.2005, 0.5], ["Ta", "4i", 0.252, 0, 0.7294], ["O", "4i", 0.1287, 0, 0.4431], ["O", "4i", 0.3185, 0, 0.9793], ["O", "8j", 0.0958, 0.1631, 0.7588], ["O", "8j", 0.1312, 0.3386, 0.3915]], "relaxed_in": "r²SCAN", "starting_structure": "a calculated one from the Materials Project"}, "ground_state": {"method": "r²SCAN", "program": "dft", "energy_above_hull_meV_per_atom": 42, "magnetic_order": "none"}, "notes_on_the_results": {"notes": ["By Löwdin's projections, Cu1's d orbitals hold 9.69 electrons, and dxy + dx²−y² − (dxz + dyz)/2 − dz² is +0.25, with z along the axis of Vzz; Cu2's d orbitals hold 9.66 electrons, and dxy + dx²−y² − (dxz + dyz)/2 − dz² is +0.29, with z along the axis of Vzz. These counts move charge from anions to cations, so they compare only between sites with like neighbours, and to about 0.03 electron. A positive imbalance makes Vzz more positive, but uneven p orbitals, which aren't counted, often outweigh it.", "Where the asymmetry is near 1, Vzz's sign and axis say little.", "The remaining notes are on the crystal's structure and ground state.", "Learned potentials relaxed some other structures of this formula and put them higher, and DFT didn't calculate them, so one may still be lower."]}, "run_times": {"this_property": ["r²SCAN single point with electric field gradients (20 atoms, 144 k-points): 12 s on 16 vCPUs (AMD EPYC).", "r²SCAN single point (20 atoms, 144 k-points): 15 s on 16 vCPUs (AMD EPYC).", "Together these used 7.2 vCPU-minutes."]}}